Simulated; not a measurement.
{"title": "The residual resistivity of RhAl (CsCl type) with H between the sites, 11.8 for each 100 of all its sites", "composition, at.%": {"Rh": 44.7, "Al": 44.7, "H": 10.5}, "the perfect crystal": "RhAl (CsCl type), Pm-3m (221)", "series": ["The residual resistivity of RhAl (CsCl type) with H between the sites", "The residual resistivity of RhAl (CsCl type) with defects, about 12 for each 100 of all the crystal's sites", "The residual resistivity of conductors with H between the sites, about 12 for each 100 of all the crystal's sites"], "method": "The Kubo–Greenwood formula, summed by our own script on the levels and velocities of plane-wave PAW DFT in VASP 6.6.1, in r²SCAN, PBEsol and LDA, all on structures that PBEsol relaxed at 400 eV on 2×2×2 k-points. Each method has one self-consistent run on each cell, on 8 other inequivalent k-points, at 400 eV, with a Gaussian smearing of 0.1 eV and the PBE PAW datasets H, Al and Rh. The runs have no spin, and no moments were tried. A periodic cell conducts perfectly by itself, so each one's conductivity, as a mean over directions, was summed with an added scattering rate η of 0.1 to 0.5 eV (a Lorentzian's half width), and fitted to 1/(ρ + aη) + cη. The result is the cells' mean ρ, and the extrapolation is our own. The atoms are at rest, so it leaves out phonons, as well as grain boundaries, surfaces, spin–orbit coupling and localisation beyond the cell.", "structures found by": "Three supercells of different shapes each had 106 Rh and 106 Al sites. In each, 25 H atoms were put at random, but at least 2.1 Å apart, on images of one place. That place is the lowest that the learned potential PET-MAD found for a lone one, by relaxing it from 4 holes and points between neighbours. Each cell was shaken and relaxed on PET-MAD, and PBEsol then relaxed its atoms and its cell. The disorder is frozen in, and wasn't annealed. We didn't calculate whether the crystal would hold so much, or would hold it in this form, so a real film may instead have other defects, clusters or a second phase.", "our tests": "We compared about 680 of our results with about 3 defects for each 100 sites, in PBEsol, with the dilute limit by another method and program, which they needn't match exactly. In hosts with ample carriers, about 530 defects with no spin gave a median of 0.99 times that limit, with four fifths between 0.78 and 1.22 times, and all between 0.3 and 2.5. Another 70 weak scatterers, whose limit is under 5 µΩ·cm, gave 0.8 to 2.3 times, and 34 that were run with spin 0.2 to 1.9. In semimetals and other hosts with few carriers, 46 gave 0.1 to 3.3 times. That leaves out the cases that we call unresolved and ten whose guests lay in another place, and no larger amount was compared. The functionals share these errors, so their spread is no bound on them.", "lab check": "This method narrowly passed its lab check on crystals. r²SCAN (or PBEsol, for three with moments) was off by a factor of 1.32 on average, where our limit for passing is 1.35, against the measured residual resistivities of 21 crystals with 2 to 26% of vacancies or solutes. It gave 0.6 to 1.3 times the measured value, but 3.5 times for one nitride whose perfect crystal is unstable. It put in the right order all ten pairs that differ only in amount, and whose measured values differ by over 20%. None had interstitials or exchanged atoms, and none was of NiAl, TiN, Ru, Mo, Rh or Ir.", "results": {"r²SCAN": {"the residual resistivity, in µΩ·cm": 46.4, "the same from each cell alone, µΩ·cm": [37.7, 48.6, 53.1], "the same from η of 0.2 to 0.6 eV, µΩ·cm": 52.3, "the same for the perfect crystal, which should give zero, µΩ·cm": 0.7, "states at the Fermi level, per eV and atom": 0.34, "the perfect crystal's states there": 0.23}, "PBEsol": {"the residual resistivity, in µΩ·cm": 45.8, "the same from each cell alone, µΩ·cm": [37.9, 48.5, 51.0], "the same from η of 0.2 to 0.6 eV, µΩ·cm": 51.2, "the same for the perfect crystal, which should give zero, µΩ·cm": 0.7, "states at the Fermi level, per eV and atom": 0.37, "the perfect crystal's states there": 0.25}, "LDA": {"the residual resistivity, in µΩ·cm": 45.4, "the same from each cell alone, µΩ·cm": [37.8, 48.1, 50.3], "the same from η of 0.2 to 0.6 eV, µΩ·cm": 50.6, "the same for the perfect crystal, which should give zero, µΩ·cm": 0.7, "states at the Fermi level, per eV and atom": 0.37, "the perfect crystal's states there": 0.25}}, "the methods' range, as % of their mean": 2, "the resistivity over the number of defects for each 100 of all the sites, µΩ·cm": {"r²SCAN": 3.9, "PBEsol": 3.9, "LDA": 3.8}, "the relaxed cells, in PBEsol": {"density, g/cm³": 7.91, "the perfect crystal's density, g/cm³": 8.22, "swelling over the perfect crystal with as many sites, % by volume (unsure by 0.5 points or more)": 4.2, "a guest's mean number of host atoms within 1.25 times its distance from the second nearest": {"Al": 1.6, "Rh": 2.0}, "the largest principal strain of any cell against the perfect crystal, at equal volumes, % (unsure by up to 2 points)": 2.6, "rms move of the atoms from their sites, Å": 0.1, "shortest and typical distance from an atom of the first element to the nearest of the second, Å": {"H–H": [1.77, 2.87], "H–Al": [1.87, 2.08], "H–Rh": [1.64, 1.67], "Al–Al": [2.81, 2.93], "Al–Rh": [2.44, 2.53], "Rh–Rh": [2.78, 2.93]}}, "the first cell": {"vectors, Å": [[0.007, -11.835, 5.963], [3.099, -5.931, -11.949], [15.448, 2.951, 2.983]], "atoms, Å": [["H", 10.86, -2.97, -5.95], ["H", 1.59, -11.89, 2.99], ["H", 10.82, -8.86, -0.03], ["H", 13.89, -5.92, 3.05], ["H", 6.19, -11.64, 4.5], ["H", 6.16, -9.27, 4.47], ["H", 12.5, -6.1, 1.52], ["H", 4.61, -14.81, -3.01], ["H", 13.86, -2.96, -3.0], ["H", 15.54, -5.84, -4.41], ["H", 6.31, -1.43, -0.16], ["H", 1.56, -5.89, -0.07], ["H", 9.8, -14.82, -1.52], ["H", 12.26, 0.09, 1.46], ["H", 10.82, -11.82, -5.97], ["H", 1.55, -8.84, -2.97], ["H", 12.22, -2.98, -1.53], ["H", 9.43, -1.52, -3.12], ["H", 6.15, -0.78, 1.69], ["H", 5.78, -10.35, -2.98], ["H", 13.95, -14.79, -2.98], ["H", 9.4, -2.99, -1.54], ["H", 1.54, -5.99, -2.91], ["H", 7.7, -5.95, -8.95], ["H", 2.97, -10.39, 2.91], ["Al", 4.63, -10.36, -7.49], ["Al", 4.62, -16.31, -4.54], ["Al", 4.6, -13.31, -4.55], ["Al", 4.59, -13.31, -1.49], ["Al", 4.6, -10.38, -4.58], ["Al", 4.59, -10.38, -1.43], ["Al", 4.68, -10.38, 1.42], ["Al", 4.56, -10.37, 4.5], ["Al", 4.59, -7.43, -7.47], ["Al", 4.68, -7.4, -4.52], ["Al", 4.72, -7.4, -1.48], ["Al", 4.67, -7.38, 1.47], ["Al", 4.6, -7.35, 4.47], ["Al", 4.59, -4.47, -7.45], ["Al", 4.67, -4.45, -4.49], ["Al", 4.71, -4.45, -1.51], ["Al", 4.66, -4.42, 1.51], ["Al", 7.7, -10.33, -7.5], ["Al", 4.7, -13.38, 1.42], ["Al", 4.65, -1.59, -1.48], ["Al", 4.46, -1.56, 1.48], ["Al", 7.62, -16.23, -4.5], ["Al", 7.69, -13.3, -4.52], ["Al", 7.71, -13.3, -1.55], ["Al", 7.71, -10.35, -4.52], ["Al", 7.73, -10.37, -1.54], ["Al", 7.71, -10.36, 1.42], ["Al", 7.82, -10.35, 4.49], ["Al", 7.72, -7.44, -7.46], ["Al", 7.76, -7.4, -4.54], ["Al", 7.75, -7.38, -1.5], ["Al", 7.71, -7.38, 1.49], ["Al", 7.71, -7.39, 4.46], ["Al", 10.83, -13.28, -4.47], ["Al", 7.67, -4.49, -7.48], ["Al", 7.63, -4.53, -4.56], ["Al", 7.73, -4.5, -1.51], ["Al", 7.73, -4.45, 1.54], ["Al", 10.8, -10.33, -7.46], ["Al", 7.66, -13.31, 1.4], ["Al", 7.77, -1.5, -1.54], ["Al", 7.9, -1.49, 1.58], ["Al", 10.88, -7.43, -7.39], ["Al", 10.93, -16.25, -4.45], ["Al", 10.87, -13.19, -1.56], ["Al", 10.83, -10.34, -4.45], ["Al", 10.83, -10.38, -1.55], ["Al", 10.83, -10.35, 1.46], ["Al", 10.81, -10.32, 4.44], ["Al", 10.82, -7.42, -4.49], ["Al", 10.8, -7.4, -1.55], ["Al", 10.74, -7.4, 1.52], ["Al", 10.78, -7.45, 4.51], ["Al", 13.97, -13.31, -4.5], ["Al", 10.98, -4.52, -7.44], ["Al", 10.81, -4.56, -4.56], ["Al", 10.78, -4.51, -1.53], ["Al", 10.75, -4.44, 1.56], ["Al", 10.79, -4.39, 4.57], ["Al", 10.83, -13.24, 1.34], ["Al", 10.83, -1.42, -1.5], ["Al", 10.81, -1.5, 1.56], ["Al", 13.92, -7.44, -7.42], ["Al", 10.78, 1.5, 1.45], ["Al", 13.98, -13.27, -1.51], ["Al", 13.97, -10.35, -4.45], ["Al", 13.97, -10.35, -1.51], ["Al", 13.94, -10.37, 1.49], ["Al", 13.9, -10.35, 4.41], ["Al", 13.92, -7.43, -4.44], ["Al", 13.91, -7.41, -1.49], ["Al", 13.99, -7.5, 1.5], ["Al", 13.88, -7.42, 4.5], ["Al", 13.92, -7.38, 7.44], ["Al", 13.98, -4.45, -7.45], ["Al", 13.92, -4.43, -4.5], ["Al", 13.85, -4.47, -1.47], ["Al", 13.83, -4.41, 1.52], ["Al", 13.89, -4.43, 4.54], ["Al", 17.02, -10.38, -4.49], ["Al", 13.94, -1.46, -4.52], ["Al", 13.93, -1.45, -1.52], ["Al", 13.86, -1.49, 1.51], ["Al", 13.91, -1.51, 4.5], ["Al", 13.95, 1.47, 1.47], ["Al", 17.06, -4.45, -7.46], ["Al", 17.01, -13.33, -1.51], ["Al", 16.99, -10.35, -1.51], ["Al", 16.99, -10.35, 1.5], ["Al", 1.56, -13.37, 1.48], ["Al", 17.03, -7.43, -4.47], ["Al", 17.04, -7.43, -1.48], ["Al", 1.6, -10.38, -1.48], ["Al", 1.54, -10.33, 1.43], ["Al", 1.5, -10.32, 4.52], ["Al", 17.06, -4.41, -4.47], ["Al", 17.07, -4.44, -1.5], ["Al", 1.59, -7.43, -1.47], ["Al", 1.56, -7.38, 1.5], ["Al", 4.62, -13.3, -7.49], ["Al", 16.99, -1.5, -4.47], ["Al", 1.57, -4.43, -4.47], ["Al", 1.53, -4.4, -1.52], ["Al", 1.53, -4.42, 1.5], ["Al", 1.55, -1.53, -1.48], ["Al", 4.59, -7.43, -10.49], ["Rh", 0.01, -5.92, 2.97], ["Rh", 0.04, -11.84, 5.93], ["Rh", 3.08, -14.79, -5.97], ["Rh", 2.94, -14.78, -2.99], ["Rh", 3.07, -11.85, -6.0], ["Rh", 3.12, -11.84, -2.99], ["Rh", 3.09, -11.86, 0.04], ["Rh", 3.32, -12.03, 2.97], ["Rh", 3.08, -8.89, -8.95], ["Rh", 3.09, -8.89, -5.98], ["Rh", 3.27, -8.88, -3.0], ["Rh", 3.14, -8.86, 0.01], ["Rh", 3.1, -8.76, 2.98], ["Rh", 3.06, -5.9, -8.97], ["Rh", 3.13, -5.92, -5.95], ["Rh", 3.25, -5.96, -2.97], ["Rh", 3.26, -5.91, -0.02], ["Rh", 3.09, -5.87, 2.96], ["Rh", 3.09, -2.97, -5.99], ["Rh", 3.11, -3.04, -3.0], ["Rh", 3.08, -3.0, -0.01], ["Rh", 3.08, -0.03, -0.03], ["Rh", 6.15, -14.79, -6.01], ["Rh", 6.28, -14.83, -3.01], ["Rh", 6.11, -11.83, -6.01], ["Rh", 6.13, -11.96, -3.04], ["Rh", 6.17, -11.85, -0.12], ["Rh", 6.25, -11.84, 2.83], ["Rh", 6.14, -8.87, -8.96], ["Rh", 6.17, -8.89, -6.0], ["Rh", 6.28, -8.78, -3.03], ["Rh", 6.17, -8.9, -0.07], ["Rh", 6.16, -8.9, 2.86], ["Rh", 6.18, -8.78, 6.06], ["Rh", 6.01, -5.94, -8.99], ["Rh", 6.15, -5.96, -6.02], ["Rh", 6.24, -5.92, -3.01], ["Rh", 6.25, -5.94, 0.01], ["Rh", 6.17, -5.91, 3.01], ["Rh", 6.11, -2.99, -6.04], ["Rh", 6.23, -2.96, -3.0], ["Rh", 6.26, -3.06, -0.01], ["Rh", 6.19, -2.91, 2.99], ["Rh", 6.16, 0.23, 0.26], ["Rh", 9.26, -14.81, -3.07], ["Rh", 9.12, -11.81, -6.0], ["Rh", 9.24, -11.83, -3.04], ["Rh", 9.26, -11.84, -0.05], ["Rh", 9.26, -11.72, 2.95], ["Rh", 9.28, -8.89, -5.98], ["Rh", 9.27, -8.9, -2.99], ["Rh", 9.13, -8.89, -0.02], ["Rh", 9.22, -8.85, 2.96], ["Rh", 9.26, -8.84, 5.97], ["Rh", 9.47, -5.91, -8.81], ["Rh", 9.26, -5.93, -5.99], ["Rh", 9.26, -5.98, -3.02], ["Rh", 9.27, -5.92, 0.01], ["Rh", 9.21, -5.9, 3.03], ["Rh", 9.04, -2.98, -5.98], ["Rh", 9.2, -3.16, -3.21], ["Rh", 9.28, -2.95, 0.13], ["Rh", 9.27, -2.96, 3.09], ["Rh", 9.28, -0.02, -0.02], ["Rh", 12.27, -14.76, -3.0], ["Rh", 12.51, -11.83, -5.95], ["Rh", 12.43, -11.82, -3.02], ["Rh", 12.41, -11.8, -0.06], ["Rh", 12.35, -11.85, 2.9], ["Rh", 12.38, -8.9, -5.91], ["Rh", 12.38, -8.88, -2.96], ["Rh", 12.51, -8.89, -0.01], ["Rh", 12.35, -8.86, 2.96], ["Rh", 12.33, -8.9, 5.96], ["Rh", 12.51, -5.91, -8.94], ["Rh", 12.46, -5.94, -5.96], ["Rh", 12.37, -5.91, -3.04], ["Rh", 12.28, -5.95, -0.1], ["Rh", 12.16, -5.91, 3.16], ["Rh", 12.41, -5.91, 6.01], ["Rh", 12.54, -2.94, -6.07], ["Rh", 12.12, -2.95, -3.22], ["Rh", 12.26, -2.96, 0.14], ["Rh", 12.3, -2.98, 3.08], ["Rh", 12.37, 0.01, -0.18], ["Rh", 12.39, 0.0, 3.09], ["Rh", 15.64, -14.83, -3.01], ["Rh", 15.5, -11.85, -2.98], ["Rh", 15.45, -11.83, 0.0], ["Rh", 15.48, -11.85, 2.97], ["Rh", 15.48, -8.87, -5.92], ["Rh", 15.49, -8.87, -2.97], ["Rh", 15.53, -8.87, 0.0], ["Rh", 15.48, -8.89, 3.0], ["Rh", 15.36, -8.87, 5.95], ["Rh", 15.51, -5.94, -6.04], ["Rh", 15.47, -5.91, -2.78], ["Rh", 15.29, -5.91, 0.09], ["Rh", 15.57, -5.91, 2.97], ["Rh", 15.48, -5.94, 5.95], ["Rh", 15.52, -2.98, -5.97], ["Rh", 15.57, -2.98, -2.94], ["Rh", 15.28, -2.97, 0.01], ["Rh", 15.31, -2.98, 2.97], ["Rh", 15.43, 0.0, -0.01], ["Rh", 15.42, -0.04, 2.97]]}, "run_times": ["relaxations with the learned potential PET-MAD, and not DFT, 5 runs (55 to 237 atoms): 26 to 61 s each on 4 vCPUs (AMD EPYC).", "PBEsol relaxation, in VASP, 6 runs (212 to 237 atoms): 643 to 5,736 s each on 32 vCPUs (AMD EPYC, Intel Xeon).", "r²SCAN single point with optical matrix elements, in VASP, 6 runs (212 to 237 atoms): 1,139 to 3,495 s each on 32 vCPUs (AMD EPYC, Intel Xeon).", "PBEsol single point with optical matrix elements, in VASP, 6 runs (212 to 237 atoms): 793 to 2,784 s each on 32 vCPUs (AMD EPYC, Intel Xeon).", "LDA single point with optical matrix elements, in VASP, 6 runs (212 to 237 atoms): 850 to 3,913 s each on 32 vCPUs (AMD EPYC, Intel Xeon)."]}